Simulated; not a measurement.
{"formula": "BaRhZn3", "space_group": "C2/m", "property": "optical response and colour of a metal", "method": {"name": "r²SCAN", "program": "dft", "known_error": "In our tests on 21 metals, its reflectance near 633 nm missed the measured one by 4 percentage points in the median, but by 19 to 28 in copper, TiN and AuAl₂, and in an earlier test by 38 in VN."}, "notes": ["The spectrum is that of independent particles, without local fields or spin–orbit coupling. The free electrons' damping isn't calculated, but taken as 0.1 eV. The transitions between bands are smeared by 0.1 eV, and their lifetimes, which would smooth peaks and dips, are left out.", "A reflectance is a flat surface's at normal incidence, and the colour is that of its mirror reflection in daylight. They and ε are means over polarisations. The film is free-standing and has that mean ε, and the sunlight is AM1.5G. The sphere is far smaller than the wavelength, and a value for a range is a mean over photon energy.", "The lowest plasmon is taken as the first energy at which ε₁ rises through zero with an ε₂ under 2, or under 5 if that zero is sharp. The strongest peak of energy loss can lie far higher. Over 8 eV ε₁ often grazes zero, so the plasmon can be many eV wide, and another zero could have counted. Its energy hasn't been tested against measurement."], "values": {"unscreened_plasma_energy_of_free_electrons_eV": 3.43, "least_unscreened_plasma_energy_over_polarisations_eV": 2.3, "polarisation_of_plasmon_and_onset": "in the direction in which the crystal conducts best", "lowest_plasmon_eV": 10.15, "interband_onset_eV": null, "reflectance_percent": {"450 nm": 53, "550 nm": 57, "633 nm": 57, "650 nm": 57}, "permittivity_at_633_nm": {"ε1": -4.9, "ε2": 14}, "interband_ε2": {"0.5 eV": 82, "0.75 eV": 46, "1 eV": 28, "1.25 eV": 22, "1.5 eV": 17, "2 eV": 14, "3 eV": 6.5, "5 eV": 4.8}, "plasmonic_quality_−ε1/ε2_at_633_nm": 0.35, "colour_CIELAB": {"L*": 80, "a*": -1, "b*": 3, "C*": 3}, "sunlight_absorbed_by_an_opaque_piece_percent": 39, "daylight_through_a_10_nm_film_percent": 33, "width_of_hyperbolic_range_eV": 0.0, "absorption_of_a_small_sphere_in_water_um2_per_um3": {"400 to 700 nm": 27, "700 to 1350 nm": 6.6}, "mean_interband_ε2_from_800_to_2500_nm": 35}, "structure": {"cell": {"a": 11.531, "b": 4.404, "c": 9.295, "beta": 112.31}, "sites": [["Ba", "4i", 0.3433, 0, 0.2238], ["Rh", "4i", 0.0982, 0, 0.3069], ["Zn", "2a", 0, 0, 0], ["Zn", "2c", 0, 0, 0.5], ["Zn", "4i", 0.2978, 0, 0.5673], ["Zn", "4i", 0.413, 0, 0.8603]], "relaxed_in": "r²SCAN", "starting_structure": "a calculated one from the Alexandria database"}, "ground_state": {"method": "r²SCAN", "program": "dft", "energy_above_hull_meV_per_atom": 57, "magnetic_order": "none"}, "notes_on_the_results": {"notes": ["The free electrons' plasma energy is 3.43 eV (4.3 along b, 3.4 nearly perpendicular to the ab plane and 2.3 at 8° from a). The plasmon is given for light polarised in the direction in which the crystal conducts best. With the transitions between bands, the lowest plasmon lies at 10.15 eV, where that polarisation's ε₁ rises through zero and ε₂, with the free electrons' part, is 1.2.", "For light polarised in the direction in which the crystal conducts best, the ε₂ of the transitions between bands is already over 1 at 0.3 eV, the lowest energy that is looked at, so no onset is given. A clear window, in which it stays under 1 just above the plasmon, is looked for only where the plasmon lies under 5 eV.", "At 633 nm, by axis, ε is −9.6 + 13i along b, −5.7 + 15i nearly perpendicular to the ab plane and 0.59 + 14i at 9° from a. Depending on the polarisation, the reflectance runs from 47 to 65%, a contrast of 18 points.", "The absorption of a small sphere of it in water has no strong, clear peak between 0.5 and 5 eV, but rises to 77 μm² per μm³ by 5 eV. The sphere's plasmon needs ε₁ near −3.5 and a small ε₂.", "From 3.42 eV to 6.02 eV, ε₁ is negative for one polarisation and positive for another, and that is the widest of several such stretches. But to count as hyperbolic it has to be larger in size than ε₂ in both, and no such range is 0.05 eV wide. Within that stretch it comes nearest at 4.44 eV, where ε is −1.4 + 5.4i nearly perpendicular to the ab plane and 1.5 + 4.7i at 6° from a.", "The remaining notes are on the crystal's structure and ground state.", "The crystal lies 57 meV per atom above another structure of this formula, one from OQMD in space group Imma."]}, "run_times": {"this_property": ["r²SCAN single point with independent-particle optics (10 atoms, 288 k-points, 144-point k-mesh for the optics, 146 bands, k·p interpolation between the k-points): 42 s on 16 vCPUs (Intel Xeon)."]}}